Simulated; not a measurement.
{"formula": "Sr2As2O7", "space_group": "C2/m", "property": "refractive index and optical absorption", "method": {"name": "r²SCAN by independent particles, moved to HSE06's gap, without excitons, local fields, phonons or spin–orbit coupling", "program": "dft", "known_error": "In our tests on 54 crystals with direct gaps over 1.2 eV, it missed the refractive index measured below the gap by 3% on average, while Abbe numbers were about a quarter too high, and absorption near the edge was often only half the measured."}, "notes": ["The remaining notes are on the crystal's structure and ground state.", "The gap in r²SCAN is typically 20 to 30% too narrow, by our tests."], "structure": {"cell": {"a": 7.384, "b": 9.842, "c": 5, "beta": 100.58}, "sites": [["Sr", "4g", 0, 0.3047, 0], ["As", "4i", 0.2199, 0, 0.4143], ["O", "2c", 0, 0, 0.5], ["O", "4i", 0.367, 0, 0.7099], ["O", "8j", 0.2317, 0.1417, 0.2342]], "relaxed_in": "r²SCAN", "starting_structure": "a calculated one, made by putting other elements into a structure from the Materials Project or the Crystallography Open Database and relaxing it with the learned potential PET-OMat"}, "values": {"refractive_index_at_long_wavelengths": 1.66, "electronic_permittivity": 2.75, "refractive_index_at_589_nm": 1.68, "refractive_index_at_589_nm_by_polarisation": {"at 11° from c": 1.66, "along b": 1.68, "at 22° from a": 1.68}, "birefringence_at_long_wavelengths": 0.019, "birefringence_at_589_nm": 0.019, "abbe_number": 53, "onset_of_direct_absorption_at_1_per_μm_eV": 5.83, "onset_above_band_gap_eV": 0.29, "onset_of_direct_absorption_at_10_per_μm_eV": 6.63, "direct_absorption_at_589_nm_per_μm": 0, "efficiency_of_an_ideal_solar_cell_0.5_μm_thick_by_direct_absorption_percent": 0.0}, "ground_state": {"method": "r²SCAN", "program": "dft", "energy_above_hull_meV_per_atom": 38, "magnetic_order": "none"}, "notes_on_the_results": {"notes": ["Every transition is moved up by 1.21 eV, which makes the least direct gap 5.61 eV, as in HSE06. The band gap in HSE06 is 5.54 eV, and without phonons nothing is absorbed between the two.", "The transition across r²SCAN's least direct gap, at Γ, is weak: its Kane energy 2|p|²/m is 0.69 eV, as a mean over polarisations. The first transition at that point whose mean Kane energy is 1 eV or more lies 0.68 eV higher.", "Some polarisation reaches 1 per μm at 5.64 eV, and at 6.29 eV all of them do, a spread of 0.65 eV. The first polarisation lies at 37° from c and the last along b, 90° apart.", "Up to 13 eV, the mean ε₂, smoothed by 0.1 eV, has peaks of 1.9 at 8.1 eV, 2.9 at 9.8 eV, 3.3 at 10.8 eV and 3.9 at 11.8 eV.", "The onsets share the error of HSE06's gap. In our tests on crystals other than halides to which it gave 4 to 6 eV, HSE06 missed 14 measured band gaps by 0.4 eV on average, nearly always too narrow, and 28 edges of absorption by as much, either way."]}, "run_times": {"this_property": ["HSE06 single point with band energies (11 atoms, 36 k-points, bands at 4 k-points): 10 s on 16 vCPUs (AMD EPYC).", "r²SCAN single point with independent-particle optics, 2 runs (11 atoms, 96 k-points): 16 s (1 k-point for the optics, 31 empty bands) and 5.6 min (47 empty bands, k·p interpolation between the k-points) on 4 vCPUs (AMD EPYC).", "Together these used 26 vCPU-minutes."]}}